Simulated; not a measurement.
{"formula": "Ba5(BO3)3F", "space_group": "Pnma", "property": "an insulator's quasiparticle gap, as photoemission measures it", "method": {"name": "G₀W₀, starting from the crystal as relaxed in r²SCAN", "program": "dft", "settings": {"start": "HSE06"}, "as_run": ["G₀W₀ from HSE06, by the DFT code, on the structure that r²SCAN relaxed in the DFT code, with the screening's full dependence on frequency and without spin–orbit coupling or phonons."], "by_quantity": ["band gap, least direct gap: G₀W₀ from HSE06"], "in_general": "One step of many-body perturbation theory corrects a starting functional's band edges for screened exchange and correlation. Excitons, phonons and spin–orbit coupling, which usually lower absorption edges, are left out. Started from r²SCAN it averaged 0.1 eV above 24 simple solids' measured gaps, and started from HSE06 0.3, scattering by 0.2. From r²SCAN, shallow filled d levels left gaps too narrow, by 1.4 eV in CuCl and 0.5 in ZnO, probably partly because our basis is incomplete. The DFT code calculates the quasiparticle levels. Our own scripts extrapolate them in plane waves and k-points, interpolate the corrections onto the crystal's denser bands, and for heavy atoms may estimate spin–orbit coupling from its effect in r²SCAN."}, "notes": ["G₀W₀ from HSE06, by the DFT code, on the structure that r²SCAN relaxed in the DFT code, with the screening's full dependence on frequency and without spin–orbit coupling or phonons."], "caution": "Some of these results are doubtful; see the notes after them.", "values": {"band_gap_by_G₀W₀_from_HSE06_in_eV": 7.07, "least_direct_gap_by_G₀W₀_from_HSE06_in_eV": 7.07, "excess_of_the_least_direct_gap_over_the_band_gap_by_G₀W₀_from_HSE06_in_eV": 0}, "structure": {"cell": {"a": 7.634, "b": 14.835, "c": 10.304}, "sites": [["Ba", "4c", 0.2125, 0.25, 0.021], ["Ba", "8d", 0.0258, 0.6103, 0.2525], ["Ba", "8d", 0.2463, 0.1194, 0.3739], ["B", "4c", 0.2212, 0.25, 0.6145], ["B", "8d", 0.1986, 0.0403, 0.0602], ["O", "4c", 0.067, 0.25, 0.5452], ["O", "4c", 0.2194, 0.25, 0.7493], ["O", "4c", 0.3801, 0.25, 0.5507], ["O", "8d", 0.0919, 0.0892, 0.1429], ["O", "8d", 0.2211, 0.0374, 0.6048], ["O", "8d", 0.2252, 0.0681, 0.9332], ["F", "4c", 0.3958, 0.25, 0.2356]], "relaxed_in": "r²SCAN", "starting_structure": "a measured one from the Crystallography Open Database"}, "notes_on_the_results": {"notes": ["Band gap by G₀W₀: 7.07 eV, direct, at Γ. Other k-points, in another valley or along a flat band, lie so near an edge in energy that whether the gap is direct is too close to tell. Taken at face value, the valence band is 0.05 eV lower at the zone-boundary point k = (0.5, 0, 0) than at Γ. Here k is in the reciprocal axes of the conventional cell.", "In HSE06, G₀W₀'s two edge states lie 5.68 eV apart. With bare exact exchange in place of HSE06's exchange and correlation they would lie 13.8 eV apart, so screening takes back 6.7 eV. The quasiparticles' weights Z are 0.80 at the top and 0.88 at the bottom.", "Convergence: 4 k-points, with the screening and the empty bands cut off at 100 eV, give an unconverged 6.41 eV. Extrapolating the mesh, from 2 and 4 points, changes that by −0.01 eV. Extrapolating the basis, by runs with harder PAW files and cutoffs of up to 260 eV on a coarser mesh, from r²SCAN, and by a remainder that is fitted to higher cutoffs in small cells, changes it by +0.67 eV. The numerical error is about ±0.11 eV, mostly from the basis.", "Spin–orbit coupling changes r²SCAN's gap by under 0.02 eV."], "on_the_method": {"caveats": ["The numerical error is about ±0.11 eV, mostly from the basis."], "uncertainty_of_the_calculation": {"band gap": "0.11 eV"}}}, "run_times": {"this_calculation": ["G₀W₀@HSE06 quasiparticle energies with their ground state (72 atoms, 2 k-points, 2,890 bands, 100 eV screening cutoff): 5.2 min on 16 vCPUs (Intel Xeon).", "G₀W₀@HSE06 quasiparticle energies with their ground state (72 atoms, 4 k-points, 2,890 bands, 100 eV screening cutoff): 2.7 min on 60 vCPUs (AMD EPYC).", "G₀W₀@r²SCAN quasiparticle energies with their ground state, 2 runs (72 atoms, 1 k-point): 35 s (2,890 bands, 100 eV screening cutoff) and 79 s (3,091 bands, 105 eV screening cutoff) on 16 vCPUs (AMD EPYC).", "G₀W₀@r²SCAN quasiparticle energies with their ground state, 2 runs (72 atoms, 1 k-point): 3.4 min (5,856 bands, 165 eV screening cutoff) and 11 min (11,349 bands, 260 eV screening cutoff) on 60 vCPUs.", "r²SCAN+SOC single point with band energies (72 atoms, 12 k-points, with a search for the band edges over many further k-points): 2.0 min on 16 vCPUs (AMD EPYC).", "Together these used 20 vCPU-hours."]}}